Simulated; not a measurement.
{"formula": "Sr2CuZn5", "space_group": "Cmcm", "property": "orbital make-up of the electronic states", "method": {"name": "r²SCAN, with Löwdin's projections of the states", "program": "our DFT code", "known_error": "In our tests on 61 crystals, our DFT code and VASP agreed within 0.05 eV on a centre and 1 point on a share nine times in ten, but another choice of orbitals often changes a share by 10 to 60% of itself, and typically moves a centre by 0.1 eV, or by 0.3 for an early metal's d and 0.7 for a metal's p."}, "notes": ["Our DFT code projects the states on free atoms' orbitals, made orthogonal by Löwdin's method, and our own script averages over energy, so counts and shares are approximate.", "A shell's centre is the mean energy of the middle 80% of its filled states, over all its element's atoms, and its marks are the means around their 10% and 90% points. Its count includes its share of the bonds, so a formally empty shell has one too.", "In our tests against measurement (in arXiv:1505.05245 and arXiv:2007.11150), r²SCAN put the d states of Zn and Cd 1.6 to 3.2 eV too high.", "Energies are from the Fermi level, and states are counted down to −12 eV, or −17 for Zn 3d. A shell may have gaps between its marks, so its centre is a mean and needn't be a level. Weight in a distant band can pull a mark far out, and the centre too.", "Densities of states are of both spins, and are converged to about 5%, except beside narrow peaks and in dips. Those at the Fermi level are averaged over about 0.1 eV, so beside a steep edge they take in its tail.", "The empty d shell of Sr is projected on for the shares, and not for the counts.", "The d shell of Sr is wide enough to take in part of the neighbours' states, so its weight at the Fermi level can be too high."], "caution": "Some of these results are doubtful; see the notes after them.", "values": {"filled_shells": {"Cu 3d": {"electrons_per_atom": 9.9, "centre_eV": -2.8, "lower_mark_eV": -3.1, "upper_mark_eV": -2.5}, "Zn 3d": {"electrons_per_atom": 10.0, "centre_eV": -7.37, "lower_mark_eV": -7.8, "upper_mark_eV": -7.0}}, "states_at_the_fermi_level_per_eV_per_atom": 0.48, "mean_states_per_eV_per_atom_in_ranges_from_the_fermi_level": {"−1.5 to 0 eV": 0.4, "−0.3 to 0 eV": 0.51, "0 to 0.3 eV": 0.51, "0 to 1.5 eV": 0.47}, "shares_at_the_fermi_level_percent": {"Sr 4d": 42, "Cu 3d": 2, "Zn 3d": 1, "the rest": 56}, "states_at_the_fermi_level_per_eV_per_atom_of_its_element": {"Sr 4d": 0.8, "Cu 3d": 0.061, "Zn 3d": 0.006}}, "structure": {"cell": {"a": 4.501, "b": 16.62, "c": 9.026}, "sites": [["Sr", "4a", 0, 0, 0], ["Sr", "4c", 0, 0.2022, 0.25], ["Cu", "4c", 0, 0.5613, 0.25], ["Zn", "4c", 0, 0.4074, 0.25], ["Zn", "8f", 0, 0.182, 0.6111], ["Zn", "8f", 0, 0.3481, 0.5176]], "relaxed_in": "r²SCAN", "starting_structure": "a calculated one from the Alexandria database"}, "ground_state": {"method": "r²SCAN", "program": "our DFT code", "energy_above_hull_meV_per_atom": 62, "magnetic_order": "none"}, "notes_on_the_results": {"notes": ["Within 1.5 eV of the Fermi level the density of states, per eV and atom and averaged over about 0.1 eV, is highest (0.54) at +0.25 eV. Within 1.5 eV of the Fermi level it is lowest (0.25) at the lower end of that range.", "The rest of the states lies in shells that aren't named, such as most elements' outer s, or in no orbital, as between the atoms. At the Fermi level it is so large that the named shells are a poor description. Most metals' empty p shells aren't projected on, so their neighbours' counts and shares take in part of that weight."]}, "run_times": {"this_property": ["Our DFT code, r²SCAN single point with density of states, 2 runs (16 atoms, 256 k-points, 1,800-point k-mesh for the density of states): 2.5 to 3.0 min each on 16 vCPUs (Intel Xeon).", "Of these, the runs added for the analysis of the shells (methods run: r²SCAN) used 47 vCPU-minutes.", "Of these, the runs added for the analysis of the Fermi level (methods run: r²SCAN) used 39 vCPU-minutes.", "A calculation may also rest on runs that weren't added for it."]}}